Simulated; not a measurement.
{"title": "Electromigration: the electrons' wind on dissolved Ga as it jumps into a vacancy of Ru", "method": "Plane-wave PAW DFT, at 570 eV with a Fermi–Dirac smearing of 0.1 eV and no spin–orbit coupling, in a cell of 72 sites at the cold lattice. r²SCAN relaxed this named jump's ends, from shaken starts, and its path, by a nudged elastic band of five images, and searched its start and top for lower electronic states. Other routes through the crystal weren't searched here. On a spline through that band, and with no further relaxation, 9 images (half of them by symmetry) gave self-consistent Hamiltonians on 6×6×6 k-points, which the program projected on s, p and d orbitals on 2×2×2. The highest energy is that of a parabola through the top three. The wind is from our own script, and not from that program. It sets each Hamiltonian into the infinite crystal, solves for the scattered waves at the Fermi level (broadened by 0.06 eV) to all orders, fills them as a current would with one relaxation time for all, and sums their work on the atom and its yielding neighbours. Between images it interpolates the Hamiltonians by a cubic, and takes more points of that wherever the force peaks. PBEsol, RPBE and LAK take the same path, scaled to each one's own volume of the crystal, and start from the same spin state. This is a jump in the bulk, whereas atoms in a thin line mostly move along its boundaries and faces. LAK's energies aren't given.", "our tests": "From cells of 64 sites to ones of 108 or 125, r²SCAN's K changed by 1 to 11% for the own atoms of Al, Cu and Mo, by 9 µΩ·cm (over half of a value near zero) for Rh's, and by 40% for Ni in NiAl. From about 100 sites to twice as many, it changed by 7% for that jump and by 4% for one of Al in CuAl2. Twice as many images changed it by 2% or less for Mn in Cu and Nb in Al3Nb, by 3 and 12 µΩ·cm (17% and nearly all, of values near zero) for Ir in IrAl and Rh in RhSi, and by 6 to 48% for Co in Cu, Rh, Ir, W and Co2Si, whose electronic state seems to switch on the way. A band of 11 images changed it by at most 5% in five crooked jumps, and twice the broadening raised Mo's by 11%. On unrelaxed jumps in PBEsol, a rough second route through the program's own linear response gave the force at the top within about 15% in Cu and Al and 35% in Mo. The single relaxation time is untested, and matters most where electrons and holes nearly cancel.", "lab check": "This method missed its lab check. Against 14 firmly measured effective charges times resistivities, nearly all in noble or simple metals, the main method had the wrong sign in 1 (sodium, whose cold cell distorted), and erred by a factor of 1.7 on average, with a wrong sign counted as tenfold. Against 14 less certain ones it had the wrong sign in 4, and the factor was 3.3. In transition metals its sign was wrong in 3 of 4. Most measurements include the direct force, and laboratories differ severalfold. We found none for Ru, Mo, Rh, Ir, W or a compound.", "host": {"formula": "Ru", "structure": "hcp", "space group": "P6_3/mmc (194)", "a, b and c in r²SCAN, Å": [2.705, 2.705, 4.264]}, "jump": {"sites": "from the Ru site to another", "length, Å": 2.7, "in units of a, b and c": [1.0, 1.0, 0.0], "its path, in r²SCAN": "With its copies this jump leads only within layers."}, "result": {"about": "K is the current's work over the whole jump, divided by the jump's length, the charge e and the current density. It's negative where the atom is pushed along the electrons' flow, towards the anode, and K over the metal's resistivity is the wind's part of this jump's effective charge Z*. The field's direct force isn't in it. An element's measured Z* combines all the jumps that carry it through the crystal, and a solute's also has the flow of vacancies around it.", "the wind's coefficient K, in µΩ·cm, for a current along the jump": {"r²SCAN": 62, "PBEsol": 61, "RPBE": 64, "LAK": 64}, "K with the Fermi level 0.05 eV lower and higher, in r²SCAN": [63, 62], "direction": "As calculated, with the current along the jump, the wind pushes it against the electrons' flow in each method, and their range is 5% of their mean. K's real sign may be the opposite, since this method often had the wrong sign against the few, uncertain measurements in transition metals.", "the size of its mean force at 10 MA/cm², in r²SCAN, eV/µm": 0.062, "the highest energy over the start, with no current, eV": {"r²SCAN": 0.71, "PBEsol": 0.74, "RPBE": 0.64}, "rates": {"about": "The common logarithm of (kT/h) exp(−E/kT), per second, for this jump once the vacancy is there, with the highest energy as E. The prefactor is assumed, so it may be a power of ten or two off. In our tests, larger cells changed such barriers by up to 7%, or by up to about 2.5 powers of ten at 105 °C.", "105 °C": {"r²SCAN": 3.4, "PBEsol": 3.0, "RPBE": 4.4}, "400 °C": {"r²SCAN": 7.8, "PBEsol": 7.6, "RPBE": 8.4}}}, "along the path, in r²SCAN": {"the atom's progress along the jump at each image, Å": [0.06, 0.37, 0.69, 1.02, 1.35, 1.69, 2.02, 2.34, 2.65], "energy at each image, eV": [0.0, 0.14, 0.41, 0.63, 0.71, 0.63, 0.41, 0.14, 0.0], "K in each stretch between images, µΩ·cm": [115, 74, 42, 33, 33, 42, 74, 115], "its nearest atoms in r²SCAN, Å": {"at the start": ["2 Ru at 2.65", "2 Ru at 2.66", "1 Ru at 2.68", "2 Ru at 2.69", "1 Ru at 2.72", "1 Ru at 2.73", "1 Ru at 2.76", "1 Ru at 2.81"], "at the top": ["1 Ru at 2.38", "2 Ru at 2.45", "1 Ru at 2.52"]}, "the whole defect's resistivity, µΩ·cm per at.%": {"by our script, with Ziman's formula, along the jump": {"at the start": 10.8, "at the middle image": 11.1}, "at the start, as a mean over directions": {"by that formula": 11.6, "by the program's own solver, in r²SCAN": 11.4}}}, "series": ["The electrons' wind on dissolved Ga in conductors for wiring", "The electrons' wind on atoms that jump 2.70 Å into a vacancy of Ru"], "structures, in r²SCAN": {"crystal": {"primitive vectors, Å": [[2.7045, 0.0, 0.0], [-1.3523, 2.3422, 0.0], [0.0, 0.0, 4.2635]], "atoms, Å": ["Ru 0 1.5615 1.0659", "Ru 1.3523 0.7807 3.1976"], "supercell, in primitive vectors": [[2, 4, 0], [-4, -2, 0], [0, 0, 3]]}, "the jump's two sites, Å": [[0.0, 1.5615, 1.0659], [1.3523, 3.9036, 1.0659]], "the atom and its nearest at the start, from its first site": ["Ga 0.015 0.06 0", "Ru 0.015 1.586 2.165", "Ru 0.015 1.586 -2.165", "Ru 1.352 -0.76 2.143", "Ru 1.352 -0.761 -2.143", "Ru -1.363 2.356 0", "Ru -1.351 -0.793 -2.159", "Ru -1.351 -0.793 2.159", "Ru 2.735 0.009 0", "Ru -2.712 0.006 0.001", "Ru 1.346 -2.358 0", "Ru -1.368 -2.389 0", "Ru 2.672 1.58 2.123", "Ru 2.673 1.579 -2.123", "Ru -2.71 1.555 -2.134", "Ru -2.71 1.556 2.134", "Ru -0.002 -3.118 2.128", "Ru -0.002 -3.118 -2.128", "Ru -0.001 0.006 4.255", "Ru -0.001 0.006 -4.255"], "the atom and its nearest at the top, from its first site": ["Ga 0.797 1.107 0", "Ru 2.856 -0.088 0", "Ru -0.034 1.581 2.252", "Ru -0.033 1.581 -2.251", "Ru -1.384 2.361 0", "Ru 2.672 1.57 2.12", "Ru 2.673 1.569 -2.121", "Ru 1.329 -0.757 2.118", "Ru 1.329 -0.758 -2.12", "Ru 4.063 2.346 0", "Ru 1.353 -2.348 0", "Ru 1.371 3.874 2.129", "Ru 1.372 3.874 -2.129", "Ru -1.319 -0.785 -2.13", "Ru -1.32 -0.785 2.13", "Ru 0.028 4.665 -0.001", "Ru -2.674 -0.013 0", "Ru 2.732 4.699 0", "Ru -1.351 -2.372 0"]}, "run_times": ["r²SCAN relaxation of the perfect crystal (2 atoms): 9 s on 8 vCPUs (AMD EPYC).", "r²SCAN relaxations and nudged elastic band in the DFT code (71 atoms): 12,316 s on 16 vCPUs (Intel Xeon).", "r²SCAN single points along a jump, with their models in local orbitals, in the DFT code (71 atoms): 5,863 s on 16 vCPUs (Intel Xeon).", "PBEsol stresses of the perfect crystal, for its volume, in the DFT code (2 atoms): 14 s on 8 vCPUs (AMD EPYC).", "PBEsol single points along a jump, with their models in local orbitals, in the DFT code (71 atoms): 2,664 s on 16 vCPUs (Intel Xeon).", "RPBE stresses of the perfect crystal, for its volume, in the DFT code (2 atoms): 15 s on 8 vCPUs (AMD EPYC).", "RPBE single points along a jump, with their models in local orbitals, in the DFT code (71 atoms): 4,410 s on 16 vCPUs (Intel Xeon).", "LAK stresses of the perfect crystal, for its volume, in the DFT code (2 atoms): 19 s on 8 vCPUs (AMD EPYC).", "LAK single points along a jump, with their models in local orbitals, in the DFT code (71 atoms): 3,048 s on 16 vCPUs (Intel Xeon).", "r²SCAN residual resistivity in the DFT code (71 atoms): 301 s on 16 vCPUs (AMD EPYC)."]}